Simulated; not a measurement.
{"formula": "RbMgSbSe3", "space_group": "P2_1/m", "property": "Mössbauer parameters", "of": {"nucleus": "121Sb"}, "method": {"name": "r²SCAN+rVV10", "program": "dft", "known_error": "In our tests its isomer shifts missed 16 measured ones by 0.5 mm/s on average, and its quadrupole couplings missed 83 measured ones of various elements, three of them Sb's, by 10% in the median."}, "notes": ["The parameters are for atoms at rest. Velocities are for the γ ray of 37.13 keV. The coupling is eQVzz, for the ground level's tabulated quadrupole moment Q of −543 mb (Stone, IAEA, INDC(NDS)-0833, 2021).", "The isomer shift is against InSb, from the density at the nucleus by a straight line that is fitted to the measured shifts of 16 sites. In our tests that line put InSb itself at +0.47 mm/s, and not at zero. How well it ranks similar crystals hasn't been tested.", "Spin–orbit coupling is left out, which can move the gradients at and beside Sb. In our tests it moved some heavy elements' by next to nothing, and Bi's in Bi₂Se₃ by over half.", "The remaining notes are on the crystal's structure and ground state.", "The gap in r²SCAN+rVV10 is typically 20 to 30% too narrow, by our tests."], "structure": {"cell": {"a": 9.385, "b": 4.215, "c": 10.004, "beta": 106.12}, "sites": [["Rb", "2e", 0.1942, 0.25, 0.2329], ["Mg", "2e", 0.0944, 0.25, 0.6092], ["Sb", "2e", 0.662, 0.25, 0.1254], ["Se", "2e", 0.1315, 0.25, 0.8744], ["Se", "2e", 0.5545, 0.25, 0.8558], ["Se", "2e", 0.8098, 0.25, 0.4836]], "relaxed_in": "r²SCAN+rVV10", "starting_structure": "a calculated one from the Alexandria database"}, "values": {"sites": {"Sb": {"isomer_shift_mm_per_s": -7.28, "quadrupole_coupling_mm_per_s": 6.12, "Vzz_1e21_V_per_m2": -14.0, "asymmetry": 0.03, "Vzz_axis": "towards a neighbouring Se"}}}, "ground_state": {"method": "r²SCAN+rVV10", "program": "dft", "energy_above_hull_meV_per_atom": 44, "magnetic_order": "none"}, "notes_on_the_results": {"notes": ["By Löwdin's projections, Sb's valence shell holds 1.93 s and 2.44 p electrons, of which the p orbital along the axis of Vzz holds 0.86 electrons, and the two across it 0.79 each on average. These counts move charge from anions to cations, so they compare only between sites with like neighbours, and to about 0.03 electron. In our tests an imbalance of under 0.2 electron followed the gradient poorly. In a few test crystals an s electron was worth about −19 mm/s of shift, and a p electron +1."]}, "run_times": {"this_property": ["r²SCAN+rVV10 single point with electric field gradients (12 atoms, 100 k-points): 18 s on 16 vCPUs (Intel Xeon).", "r²SCAN+rVV10 single point (12 atoms, 100 k-points): 24 s on 16 vCPUs (Intel Xeon).", "Together these used 11 vCPU-minutes."]}}